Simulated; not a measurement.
{"step": "Ru(EtCp)2* → Ru(EtCp)* + (EtCp)*", "abbreviations": {"EtCp": "ethylcyclopentadienyl, C7H9"}, "face": "RuAl(100)", "about": "Part of a network of reactions for the thermal atomic layer deposition of RuAl on itself. The slab was cut from the crystal at rev-vdW-DF2's lattice (a = 2.993 Å), and is 8.8 Å thick, with its lowest 57% of atoms held and Al outermost. In rev-vdW-DF2 it had the lowest surface energy of 8 endings of 5 low-index faces that aren't polar, each in its smallest cell, at chemical potentials midway between those of the film's equilibria with its two neighbouring solids. In rev-vdW-DF2's tests of this slab with Cl, CO and an adatom, a finer k-mesh than the energies' moved an energy of adsorption by up to 0.02 eV (0.9%), a wider cell (where the site was the same) by 0.02 eV (0.9%), and more held layers by 0.02 eV (1.2%), where the percentages are of those energies' mean size.", "method": "Plane-wave PAW DFT in our DFT code. rev-vdW-DF2 made the structures and vibrations, from starts that learned potentials proposed, and r²SCAN+rVV10, optB88-vdW and RPBE are single points on those structures. optB88-vdW is close kin to rev-vdW-DF2, so their agreement shows little. RPBE has no dispersion, so it binds large fragments too weakly, to the slab and to each other. A star marks what is adsorbed. Energies are electronic, with no zero-point energy unless they say so. PET-MAD ran with D3 dispersion. The slab is Al72Ru54, with its lowest 72 atoms held, in a cell of 1.61 nm² by 32.5 Å, with a dipole correction. Its k-mesh is 2×2 shifted for structures and 3×3 for energies, which are extrapolated from a Gaussian smearing of 0.2 eV. Each energy had a search for lower electronic states. rev-vdW-DF2's also tested for a magnet, and the other methods have spin only where it found one. In a bond or a structure the slab's atoms are marked (s) and the layer's (l), and z is from the slab's highest atom under the layer alone. Atoms count as bonded within 1.22 times the sum of their covalent radii plus 0.1 Å, and hollows of different stacking aren't told apart. Wavenumbers are with the slab held still, so by the reduced mass the stretch of a bond to one of its atoms is too low, by up to about half where that atom is much the lighter. The layer is held still too, so the stretch of a heavy atom's bond to one of its light atoms can be several times too low. The layer serves as the surface. Its atoms stay near their places in the lowest arrangement found in which all touch the slab, and none of the slab's moves by over about 1.8 Å. Each energy is taken against that layer alone. Whatever the equation names is added to the whole layer. Whether such a layer would form, or last at a process's temperature, isn't tested here. Each reactant and product is at its lowest found, in a cell of its own with the whole layer. But Ru(EtCp)2* was sought by landing the free molecule, so a lower form may lie behind a barrier. A path may pass through such a form, and the values still count from the given one.", "the_layer_alone_in_rev-vdW-DF2": {"copies_by_their_bonds": {"Al to 4 Al and 1 Ru": 12, "Al to 4 Al": 6, "no bond to the slab": 6}, "contacts_of_bonding_length_between_copies": {"Al–Al": 60}}, "search": "The learned potential PET-MAD began 32 scans, and refined the lowest. DFT tried 4 of its lowest paths, and a lower one may exist. Moves between sites are taken to be faster than the step.", "known_errors": ["Against 15 barriers of small molecules on Ru, Rh, Ir and NiAl, derived from measurements (three are those of functionals that match molecular beams, one of them RPBE), the mean absolute error was 0.41 eV (46% of the mean size) in rev-vdW-DF2, 0.50 (55%) in r²SCAN+rVV10, 0.35 (39%) in optB88-vdW and 0.16 (18%) in RPBE. On average rev-vdW-DF2 put the 7 from the gas 0.56 eV (77%) too low, the 5 splittings on the surface 0.29 eV (31%) too low and the 3 recombinations 0.28 eV (22%) too high. In rev-vdW-DF2, 29 differences between them of over 0.2 eV (0.87 on average) were 58% off, and 86% had the right sign. So rev-vdW-DF2 missed our pass mark (0.2 eV and 25%, with differences under 50% off and 85% right in sign). RPBE met it. Trends between faces are barely tested. No measured case had a halogen, a precursor or a large ligand, or was on Mo or a silicide.", "In all 26 whole reactions that were checked against tabulated enthalpies (of metal halides, carbonyls and RuO₄), all four methods put the way from the gaseous precursor to the film too far uphill, by a mean 1.6 to 1.9 eV a molecule (47% to 57% of the mean size). Their spread doesn't show this error, and how it's shared among the steps is unknown.", "That check is of clean faces. Among spectators only two values were checked, water's binding among O on Ru and CO's barrier to burning among O on Rh (with 0.44 of a layer, against the measured 0.5), and the mean absolute error was 0.18 eV (20% of the mean size) in rev-vdW-DF2, 0.33 (37%) in r²SCAN+rVV10, 0.18 (21%) in optB88-vdW and 0.27 (30%) in RPBE. These are too few for a pass.", "A lower arrangement may exist. A fragment that is no step's reactant has seldom had such a start.", "Of 161 random states and tops on covered faces, a search twice as long from another seed found one lower by over 0.1 eV for 29 (18%), by 1.12 eV at most, and only a higher one for 25. It found one for 1 of the 2 that had none.", "In 14 random cases with no spin in the narrower cells, VASP's r²SCAN+rVV10 gave the saddles' heights over their two ends within 0.008 eV of this program's on average (1.0% of their mean size), and 0.04 eV at worst."], "outcome": "On the lowest proposed path DFT couldn't converge this step's saddle, so the barrier is only an estimate, which may be too high or too low. The top is no stationary point: DFT relaxed it with its reacting coordinates held where PET-MAD's path was highest, and with springs on any other bond within the adsorbate that was about to part. Its distances from the slab were held too, as a first relaxation slid away from that point or was otherwise unsound. ", "in_rev-vdW-DF2": {"apart": {"Ru(EtCp)2*": "no bond to the slab"}, "at_the_top": {"bonds_to_the_slab_Å": {"C10–Al(l)": [2.25], "C16–Al(l)": [2.08]}, "own_bonds_Å": {"C2–C6": 1.53, "C6–C9": 1.5, "C9–C10": 1.42, "C10–C12": 1.44, "Ru1–C14": 2.14, "C12–C14": 1.41, "Ru1–C16": 2.3, "C9–C16": 1.45, "C14–C16": 1.5, "Ru1–H17": 2.0, "C16–H17": 1.14, "C18–C22": 1.53, "Ru1–C25": 2.11, "C22–C25": 1.5, "Ru1–C26": 2.13, "C25–C26": 1.44, "Ru1–C28": 2.16, "C26–C28": 1.44, "Ru1–C30": 2.2, "C28–C30": 1.43, "Ru1–C32": 2.11, "C25–C32": 1.46, "C30–C32": 1.43}, "bader_charge_e": -0.65, "bader_charges_e": {"Ru1": 0.51, "C2": 0.03, "C6": 0.05, "C9": -0.04, "C10": -0.37, "C12": -0.08, "C14": -0.19, "C16": -0.58, "C18": 0.03, "C22": 0.08, "C25": -0.07, "C26": -0.1, "C28": -0.1, "C30": -0.09, "C32": -0.1}, "work_function_eV": {"the_layer_alone": 4.27, "with_it": 3.4}}}, "notes": ["Ru(EtCp)2* is taken as it lands from the gas, with no full bond from its Ru to the slab. A form with one may be much lower, and may be the one in which it lands on another face.", "In RPBE the reactant lies above the free molecule at this structure, so barriers and rates from that state mean little there."], "doubts": ["Some of these results are doubtful; see the notes after them."], "notes_on_the_results": {"doubts": ["The layer itself may not last. In rev-vdW-DF2 a structure of it in which a copy rose out of contact with the slab lay 0.27 eV lower, and was set aside."]}, "run_times": ["a search for a fragment's layers with the learned potential PET-MAD (162 atoms): 1,801 s on 16 vCPUs (AMD EPYC).", "anneals by molecular dynamics, and relaxations with a learned potential, and not DFT (150 atoms): 136 s on one shared H100.", "relaxations with a learned potential, and not DFT (150 atoms): 1 s on one shared H100.", "rev-vdW-DF2 relaxation of a slab in our DFT code, 4 runs (150 atoms): 68 to 233 s each on 16 vCPUs (AMD EPYC, Intel Xeon).", "rev-vdW-DF2 single point on a slab in our DFT code, with a search for lower electronic states, 3 runs (150 atoms): 96 to 552 s each on 16 vCPUs (AMD EPYC, Intel Xeon).", "a search for a fragment's poses with the learned potential PET-MAD (183 atoms): 2,220 s on 16 vCPUs (AMD EPYC).", "a search for a step's saddles with the learned potential PET-MAD (183 atoms): 4,312 s on 16 vCPUs (Intel Xeon).", "rev-vdW-DF2 search for a saddle and its ends in our DFT code, with the learned potential PET-MAD choosing the steps, 2 runs (183 atoms): 13,597 to 19,295 s each on 16 vCPUs (Intel Xeon).", "r²SCAN+rVV10 single point on a slab in our DFT code, with a search for lower electronic states, 2 runs (150 to 183 atoms): 295 to 748 s each on 16 vCPUs (AMD EPYC, Intel Xeon).", "optB88-vdW single point on a slab in our DFT code, with a search for lower electronic states, 2 runs (150 to 183 atoms): 233 to 342 s each on 16 vCPUs (AMD EPYC, Intel Xeon).", "RPBE single point on a slab in our DFT code, with a search for lower electronic states, 2 runs (150 to 183 atoms): 125 to 137 s each on 16 vCPUs (AMD EPYC, Intel Xeon).", "rev-vdW-DF2 relaxation of a held top in our DFT code, with the learned potential PET-MAD choosing the steps, 2 runs (183 atoms): 270 to 787 s each on 16 vCPUs (Intel Xeon).", "a run of our DFT code that needed more memory (183 atoms): 445 s on 16 vCPUs (Intel Xeon).", "rev-vdW-DF2 single point on a slab in our DFT code, with a search for lower electronic states (183 atoms): 329 s on 32 vCPUs (AMD EPYC).", "rev-vdW-DF2 force constants of an adsorbate by finite differences in our DFT code, 6 runs (183 atoms): 1,187 to 1,674 s each on 16 vCPUs (AMD EPYC, Intel Xeon)."]}